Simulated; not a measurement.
{"formula": "Pb3Si2O7", "space_group": "R-3c", "property": "refractive index and optical absorption", "method": {"name": "r²SCAN by independent particles, moved to HSE06's gap, without excitons, local fields, phonons or spin–orbit coupling", "program": "dft", "known_error": "In our tests on 54 crystals with direct gaps over 1.2 eV, it missed the refractive index measured below the gap by 3% on average, while Abbe numbers were about a quarter too high, and absorption near the edge was often only half the measured."}, "notes": ["If p, d or f levels of Pb form a band edge, spin–orbit coupling mixes them, which can brighten a weak or forbidden transition, though not one that parity forbids, and can shrink the spread between polarisations.", "The onsets share the error of HSE06's gap. In our tests on 150 semiconductors to which it gave 1 to 4 eV, HSE06 missed the measured gap by 0.3 eV on average, and was up to about 1 eV too narrow in ionic ones.", "The remaining notes are on the crystal's structure and ground state.", "The gap in r²SCAN is typically 20 to 30% too narrow, by our tests."], "values": {"refractive_index_at_long_wavelengths": 1.98, "electronic_permittivity": 3.9, "refractive_index_at_589_nm": 2.03, "refractive_index_at_589_nm_by_polarisation": {"across c": 2.03, "along c": 2.02}, "birefringence_at_long_wavelengths": 0.008, "birefringence_at_589_nm": 0.01, "abbe_number": 24, "onset_of_direct_absorption_at_1_per_μm_eV": 4.04, "onset_above_band_gap_eV": 0.32, "onset_of_direct_absorption_at_10_per_μm_eV": 4.49, "direct_absorption_at_589_nm_per_μm": 0, "efficiency_of_an_ideal_solar_cell_0.5_μm_thick_by_direct_absorption_percent": 0.0}, "measured": ["Measured: refractive index 2.05 (barysilite, at 589 nm, along c).", "Measured: refractive index 2.07 (barysilite, at 589 nm, in the basal plane)."], "structure": {"cell": {"a": 10.263, "c": 38.479}, "sites": [["Pb", "6a", 0, 0, 0.25], ["Pb", "12c", 0, 0, 0.1588], ["Pb", "36f", 0.0344, 0.2775, 0.4621], ["Si", "36f", 0.0037, 0.4026, 0.5485], ["O", "18e", 0.377, 0, 0.25], ["O", "36f", 0.0414, 0.1992, 0.2068], ["O", "36f", 0.0385, 0.468, 0.0591], ["O", "36f", 0.0359, 0.2645, 0.6502]], "relaxed_in": "r²SCAN", "starting_structure": "a measured one from the Crystallography Open Database"}, "ground_state": {"method": "r²SCAN", "program": "dft", "energy_above_hull_meV_per_atom": 0, "magnetic_order": "none"}, "notes_on_the_results": {"notes": ["Every transition is moved up by 0.61 eV, which makes the least direct gap 3.71 eV, as in HSE06. That is also its band gap.", "The transition across r²SCAN's least direct gap, at Γ, is forbidden or nearly so: its Kane energy 2|p|²/m is under 0.01 eV. The first transition at that point whose mean Kane energy is 1 eV or more lies 0.32 eV higher.", "Direct absorption that is under 1 per μm, but can still matter in a thick piece, begins at the least direct gap of 3.71 eV.", "Some polarisation reaches 1 per μm at 4.03 eV, and at 4.33 eV all of them do, a spread of 0.30 eV. By axis, it is first reached at 4.03 eV across c and 4.33 eV along c.", "Up to 11 eV, the mean ε₂, smoothed by 0.1 eV, has peaks of 5.1 at 7.4 eV and 4.7 at 8.4 eV."]}, "run_times": {"this_property": ["HSE06 single point with band energies (72 atoms, 4 k-points, bands at 2 k-points): 35 s on 32 vCPUs (AMD EPYC).", "r²SCAN single point with independent-particle optics (72 atoms, 25 k-points, 513 bands, k·p interpolation between the k-points): 79 s on 16 vCPUs (Intel Xeon).", "r²SCAN single point with independent-particle optics (72 atoms, 25 k-points, 1 k-point for the optics, 118 empty bands): 68 s on 16 vCPUs (Intel Xeon).", "Together these used 58 vCPU-minutes."]}}